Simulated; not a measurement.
{"formula": "ThTe2I2", "space_group": "C2/m", "property": "lattice thermal conductivity", "of": {"temperature_K": 600}, "method": {"name": "the phonons' Boltzmann equation with three-phonon, four-phonon and isotope scattering, and wave-like tunnelling between branches, on forces from r²SCAN+rVV10", "program": "The DFT code, phono3py 4.13 and FourPhonon 1.3, with our own scripts for the force constants", "known_error": "In our test of r²SCAN+rVV10 near 300 K on 14 crystals of layers or chains, and none of molecules, it was typically a factor of 1.4 from the measured value, and mostly too high."}, "notes": ["The conductivity is a mean over directions, for the perfect lattice as it is at 0 K, whether or not that survives to this temperature.", "The force constants were fitted to the forces in 142 randomly displaced supercells, with Born charges found by perturbation theory with r²SCAN.", "Across weak bonds the value is the least sure: in three layered crystals, other random supercells moved it by 11 to 24%, and the ratio of the best direction to the worst by up to 37%.", "The strongest bonds set the cubic forces' share, which says little of a loosely held atom.", "The carriers' medians are weighted by the heat that each mode carries, and that of the free path needn't be the product of the other two. These medians follow whichever modes still carry the heat, so more scattering can raise them.", "The carriers' speed along a direction is only its part that way, and the figures that name no direction are of the mean.", "Branches are counted from the lowest at each wavevector.", "The phonons' mesh has 990 wavevectors, and a listed mode's share of the heat is that of all its equivalent wavevectors together. The modes nearest Γ also stand for the longer waves that the mesh misses, so their shares, and those of the lowest frequencies, depend on the mesh. The four-phonon rates are sampled at random, so the lifetime and share of a mode that is scattered mostly that way can be far off.", "Tunnelling between branches is in the conductivity, and is left out of the shares of the heat and of the medians.", "An element's sites are numbered in the order in which the structure lists them.", "Wavevectors q are in the reciprocal axes of the conventional cell.", "The vibrations are calculated without spin–orbit coupling, which can shift them with such heavy atoms."], "caution": "Some of these results are doubtful; see the notes after them.", "values": {"conductivity_W_per_m_K": 0.41, "conductivity_by_axis_W_per_m_K": {"a": 0.43, "b": 0.6, "c": 0.27}, "principal_conductivities_W_per_m_K": [0.2, 0.44, 0.6], "isotopically_pure_conductivity_W_per_m_K": 0.41, "conductivity_in_100_nm_grains_W_per_m_K": 0.35, "conductivity_by_axis_within_one_100_nm_grain_W_per_m_K": {"a": 0.37, "b": 0.5, "c": 0.22}, "frequency_below_which_heat_is_carried_in_100_nm_grains_cm-1": {"50%": 22, "90%": 69}, "percent_of_heat_by_the_lowest_three_branches_in_100_nm_grains": 75, "lattice_thermal_diffusivity_mm2_per_s": 0.4, "isochoric_heat_capacity_MJ_per_m3_K": 1.03, "heat_carriers": {"median_free_path_nm": 12, "median_speed_km_per_s": 1.2, "median_lifetime_ps": 8.8, "percent_of_heat_capacity_that_carries_half_the_heat": 0.91}, "heat_carriers_along_the_best_direction": {"median_speed_km_per_s": 1.1, "median_lifetime_ps": 8.9, "percent_of_heat_capacity_that_carries_half_the_heat": 0.5}, "heat_carriers_along_the_worst_direction": {"median_speed_km_per_s": 0.78, "median_lifetime_ps": 13, "percent_of_heat_capacity_that_carries_half_the_heat": 0.3}, "frequency_below_which_heat_is_carried_cm-1": {"50%": 19, "90%": 53}, "percent_of_heat_by_frequency_cm-1": {"0 to 20": 52, "20 to 40": 33, "40 to 60": 7, "60 to 80": 2, "80 to 100": 1, "100 to 120": 2, "over 120": 4}, "percent_of_heat_by_branch": {"1": 22, "2": 27, "3": 32, "4": 4, "5": 2, "6": 1, "7 to 30": 12}, "modes_that_carry_the_most_heat": [{"branch": 3, "at": "q = (0, 1/5, 0)", "equivalent_wavevectors": 2, "frequency_cm-1": 12, "speed_km_per_s": 2.6, "lifetime_ps": 64, "percent_of_heat": 5.1}, {"branch": 3, "at": "q = (0, 1/5, 1/9)", "equivalent_wavevectors": 4, "frequency_cm-1": 15, "speed_km_per_s": 2.2, "lifetime_ps": 25, "percent_of_heat": 2.4}, {"branch": 3, "at": "q = (1/11, 1/5, 0)", "equivalent_wavevectors": 4, "frequency_cm-1": 16, "speed_km_per_s": 2.5, "lifetime_ps": 18, "percent_of_heat": 2.1}, {"branch": 3, "at": "q = (1/11, 1/5, −1/9)", "equivalent_wavevectors": 4, "frequency_cm-1": 17, "speed_km_per_s": 2.4, "lifetime_ps": 16, "percent_of_heat": 1.9}, {"branch": 3, "at": "q = (1/11, 0, 0)", "equivalent_wavevectors": 2, "frequency_cm-1": 9, "speed_km_per_s": 2.3, "lifetime_ps": 32, "percent_of_heat": 1.7}, {"branch": 2, "at": "q = (1/11, 0, 0)", "equivalent_wavevectors": 2, "frequency_cm-1": 7, "speed_km_per_s": 1.6, "lifetime_ps": 64, "percent_of_heat": 1.6}, {"branch": 3, "at": "q = (0, 0, 1/9)", "equivalent_wavevectors": 2, "frequency_cm-1": 10, "speed_km_per_s": 1.9, "lifetime_ps": 33, "percent_of_heat": 1.4}, {"branch": 2, "at": "q = (1/11, 0, −1/9)", "equivalent_wavevectors": 2, "frequency_cm-1": 8, "speed_km_per_s": 1.5, "lifetime_ps": 48, "percent_of_heat": 1.3}], "heat_capacity_weighted_anharmonic_linewidth_percent_of_frequency": 5.1, "cubic_forces_at_classical_thermal_displacements_percent_of_harmonic": 29, "four_phonon_percent_of_heat_carrying_phonons_scattering": 22, "tunnelling_percent_of_conductivity": 19}, "structure": {"cell": {"a": 7.665, "b": 14.416, "c": 7.758, "beta": 110.69}, "sites": [["Th", "4g", 0, 0.1422, 0], ["Te", "4i", 0.1324, 0, 0.3424], ["Te", "4i", 0.3438, 0, 0.1214], ["I", "8j", 0.2294, 0.2081, 0.7451]], "relaxed_in": "r²SCAN+rVV10", "starting_structure": "a measured one from the Crystallography Open Database"}, "ground_state": {"method": "r²SCAN+rVV10", "program": "dft", "energy_above_hull_meV_per_atom": 0, "magnetic_order": "none"}, "notes_on_the_results": {"notes": ["The direction of the lowest principal value lies 12° from the normal to a and b.", "The conductivity would be 27% higher without four-phonon scattering, and 1% lower in the relaxation-time approximation.", "Our own correction for the longest sound waves, which phono3py's mesh samples poorly, gives 10% of the conductivity.", "The grains' walls are taken to scatter every phonon. The conductivity in grains includes 0.08 W/(m K) of tunnelling, which was calculated again with the walls' scattering added to the modes' widths. The values by axis within one grain include tunnelling.", "Tunnelling isn't calculated again for the mean values without four-phonon scattering and with one isotope of each element, but is held at 0.08 W/(m K).", "By the fitted force constants, the lowest optical mode at Γ is 32 cm⁻¹, with 75% of its kinetic energy on Te (39% on Te2 and 36% on Te1) and 25% on I; and the lowest mode of the waves that double the cell, at q = (0, 0, 1/2), is 14 cm⁻¹, moving the atoms mostly along a, with 37% of its kinetic energy on Te (19% on Te1 and 18% on Te2), 33% on Th and 30% on I. Under 40 cm⁻¹ the fit can be off by tens of cm⁻¹, and can hide a weak instability. A mode can be low because its atoms are heavy, so these shares needn't show which atom is held most loosely.", "At 600 K its phonons are strongly damped. Heat then also shifts their frequencies, which is left out, and can change the value by a third or more.", "A separate calculation of its harmonic spectrum, by frozen waves, found no imaginary mode at its own wavevectors.", "The remaining notes are on the crystal's structure and ground state.", "At its size, the gap in r²SCAN+rVV10 is typically 20 to 40% too narrow, by our tests, and can be under half the real one."]}, "run_times": {"this_property": ["Drawing of randomly displaced supercells: 1 s on 4 vCPUs (AMD EPYC).", "r²SCAN+rVV10 single point, 134 runs: from 10 s (40 atoms, 4 k-points) to 66 s (50 atoms, 18 k-points) on 16 vCPUs (AMD EPYC), summing to 41 min.", "r²SCAN+rVV10 single point, 12 runs (30 atoms, 4 k-points): 20 to 26 s each on 4 vCPUs (AMD EPYC), summing to 4.6 min.", "r²SCAN DFPT permittivity and Born charges with their ground state (10 atoms, 4×4×4 k-mesh, further k-points of its own for the field's response): 62 s on 16 vCPUs (AMD EPYC).", "phono3py and FourPhonon, phonon Boltzmann transport with three-phonon scattering and randomly sampled four-phonon processes, after a fit of force constants to given forces (10 atoms, 990 three-phonon q-points): 5.2 min on 16 vCPUs (AMD EPYC).", "Together these used 13 vCPU-hours."]}}